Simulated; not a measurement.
{"formula": "BaHgS2", "space_group": "Pmc2_1", "property": "relaxed structure and ground state", "method": {"name": "LAK", "program": "VASP 6.6.1", "in_general": "The crystal is relaxed with density functional theory in VASP, a plane-wave PAW code, using LAK, a meta-GGA functional, with spin. DFT starts from a learned potential's guess (PET-MAD or PET-OMat) where that lies near the starting structure, and from the starting structure too where the guess goes far. A few collinear magnetic orders are tried wherever a moment survives, and the relaxation keeps the starting symmetry unless such an order lowers it. All this is at 0 K, for perfectly ordered crystals, without zero-point energy, spin–orbit coupling, a Hubbard U or long-range dispersion forces. VASP gives the energies, forces and stresses, and our own optimiser moves the atoms and the cell, with the stress corrected for the finite cutoff."}, "values": {"volume_Å3_per_atom": 29.7, "density_g_per_cm3": 5.62, "formation_energy_eV_per_atom": -1.312, "band_gap_eV": 1.67, "least_direct_gap_eV": 1.7, "magnetic_order": "none"}, "structure": {"cell": {"a": 4.292, "b": 14.753, "c": 7.504}, "sites": [["Ba", "2a", 0, 0.1018, 0], ["Ba", "2a", 0, 0.3901, 0.3292], ["Hg", "2b", 0.5, 0.1431, 0.4995], ["Hg", "2b", 0.5, 0.3539, 0.845], ["S", "2a", 0, 0.2223, 0.6144], ["S", "2b", 0.5, 0.0172, 0.2779], ["S", "2b", 0.5, 0.264, 0.1066], ["S", "2b", 0.5, 0.4676, 0.6218]], "relaxed_in": "LAK", "starting_structure": "a measured one from the Crystallography Open Database", "before_relaxation": {"space_group": "Pmc2_1", "cell": {"a": 4.217, "b": 14.409, "c": 7.335}, "sites": [["Ba", "2a", 0, 0.102, 0], ["Ba", "2a", 0, 0.391, 0.3233], ["Hg", "2b", 0.5, 0.1409, 0.5019], ["Hg", "2b", 0.5, 0.351, 0.8359], ["S", "2a", 0, 0.222, 0.6129], ["S", "2b", 0.5, 0.0164, 0.2757], ["S", "2b", 0.5, 0.2628, 0.1047], ["S", "2b", 0.5, 0.4682, 0.6138]]}}, "measured": ["Measured at an unlisted temperature: a = 4.217 Å, b = 14.409 Å and c = 7.335 Å (Wu et al., Inorganic Chemistry, 2015; COD 4342638). The relaxed volume is 6.6% larger. In the measured cell, the relaxed fractional coordinates put every atom within 0.06 Å of its measured place."], "notes_on_the_results": {"notes": ["Relaxed BaHgS₂: space group Pmc2_1, 16 atoms in the primitive cell, 29.70 Å³ per atom, 5.62 g/cm³", "Neighbours: Ba1 has 7 S at 3.23 to 3.40 Å. Ba2 has 7 S at 3.27 to 3.38 Å. Hg1 has 4 S (1 at 2.49, 2 at 2.59 and 1 at 3.15 Å) [HgS₃ trigonal plane; 1 more S at 3.45 Å]. Hg2 has 2 S at 2.37 Å (169° apart) [3 more S at 3.35 to 3.37 Å]. S1 has 2 Hg at 2.59 Å (112° apart) and 2 Ba at 3.27 and 3.40 Å. S2 has 2 Hg at 2.49 and 3.15 Å and 4 Ba (2 at 3.23 and 2 at 3.24 Å). S3 and S4 have 1 Hg at 2.37 Å and 4 Ba at 3.28 to 3.38 Å.", "Formation energy: −1.312 eV per atom, from bcc Ba (space group Im-3m), fcc Hg (space group Fm-3m, not its usual form) and orthorhombic S₈ (space group Fddd).", "Magnetism: no moments survive from a start with parallel spins.", "Band gap (LAK): 1.67 eV, indirect, from a point near k = (0.05, 0, 0) to the zone-boundary point k = (0, 0.5, 0). At their nearest, the two edges' k-points lie 0.22 Å⁻¹ apart. The least direct gap is 1.70 eV, at the zone-boundary point k = (0, 0.5, 0). Here k is in the reciprocal axes of the conventional cell."]}, "run_times": {"this_calculation": ["VASP, LAK single point, 2 runs (16 atoms): 4.7 min (12 k-points, spin-polarised, light settings) and 9.1 min (40 k-points) on 4 vCPUs (Intel Xeon).", "The learned potential PET-OMat, finite-difference Hessian to precondition DFT's relaxation (16 atoms): 9 s on 4 vCPUs (AMD EPYC).", "VASP, LAK relaxation (16 atoms, 12 k-points, 4 steps): 6.3 min on 16 vCPUs (Intel Xeon).", "VASP, LAK single point with band energies (16 atoms, 24 k-points, bands at 59 k-points): 11 min on 16 vCPUs (AMD EPYC).", "Together these used 5.6 vCPU-hours."]}}